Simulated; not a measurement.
{"material": "amorphous SiO₂/largely crystalline HfO₂ with an oxide layer of 75% Sc and 25% Sm", "family": "dipole layers between amorphous silica and largely crystalline hafnia", "design": {"dopant": "Sm", "codopant": "Sc", "share": 75}, "added_cations_1e14_per_cm2": {"Sc": 5.44, "Sm": 1.81}, "method": "Learned potentials made this structure. NEP89 quenched the two films, and PET-MAD relaxed them, and then, with every mass set to 25 u, melted the middle of the stack at 5000 K, held it at 3200 K for 4.5 ps, cooled it to 1400 K in 9 ps and then to 100 K, and relaxed it. r²SCAN in our DFT code at 500 eV (PAW, Γ point, dipole correction) then relaxed it for up to 12 steps, towards 0.12 eV/Å. Atoms tagged 0 stayed where the potentials put them, and those tagged 2 moved as one body. The undoped stacks' and crystalline oxides' values were calculated beforehand in our DFT code, with the same PAW files. A threshold shift is the vacuum step of a blank, which is the same stack with a layer of HfO₂, less this stack's. The learned potential is poor for open 4f shells, so it melted Y in place of Sm, and only the DFT relaxation tells the two apart. There Sm is trivalent, with its 4f electrons held in the core, so their levels are left out of the gap.", "check_against_measurements": "This method missed its check: for six elements, differences between mean shifts were 0.32 V off, where 0.25 was allowed and predicting no change gives 0.44. That supports a large change's direction, and not its size. The other quantities are unchecked. Measured with Sc alone, in other stacks: −0.05 V for a whole film of its oxide, with fixed charge taken out (Adachi et al., ECS Transactions 11(4), 157, 2007). No measured shift was compared for Sm.", "limits": "There is no silicon channel, gate metal or fixed charge, and the layer was put at the interface by hand. The potentials have no explicit long-range electrostatics. PET-MAD's energies favour large dipoles more than r²SCAN's do, so it probably exaggerates differences between layers. The slab's free faces can set its gap. The melt's height is fixed by an assumed volume for each oxide, which the added thickness mostly repeats.", "note": "This is one small glass. Its step scatters from glass to glass by 0.6 to 1.2 V, depending on the layer, so only the mean of many is a prediction. A state's shares are as our DFT code divides it among the atoms, and another division would give other shares.", "caution": "Some of these results are doubtful; see the notes after them.", "zero_of_the_shifts": "The blank only adds HfO₂ to HfO₂, which should shift nothing, yet its vacuum step lies 0.26 ± 0.05 V from that of the stack with no layer, for an unknown cause. So the zero of these shifts is unsure by about that much, and those from the blank were mostly more negative than the measured ones. This layer's mean shift is negative from the blank and positive from the stack with no layer, so the calculation doesn't show which way it moves a threshold.", "threshold_shift_of_all_cells_V": {"mean": -0.193, "standard_error": 0.064, "cells": 128, "mean_from_the_stack_with_no_layer": 0.072}, "r2SCAN": {"vacuum_step_hafnia_less_silica_eV": -2.123, "slab_gap_eV": 3.823, "highest_filled_state_shares": {"O": 0.96, "Si": 0.04, "Hf": 0.0, "Sc": 0.0, "Sm": 0.0}, "lowest_empty_state_shares": {"O": 0.4, "Si": 0.0, "Hf": 0.59, "Sc": 0.01, "Sm": 0.0}, "threshold_shift_V": 1.389, "largest_force_left_eV_per_angstrom": 0.106, "dopants": {"Sc": {"effective_coordination_number": 4.54, "oxygen_bond_angstrom": 2.061, "share_of_its_oxygens_on_Si": 0.43, "share_of_its_oxygens_on_Hf": 0.52}, "Sm": {"effective_coordination_number": 5.35, "oxygen_bond_angstrom": 2.323, "share_of_its_oxygens_on_Si": 0.44, "share_of_its_oxygens_on_Hf": 0.44}}, "Si_O_Si_bridges": 44, "oxygens_on_one_Si": 9, "O_O_bonds": 0}, "structure_from_the_learned_potentials": {"cell_angstrom": [10.5, 10.5, 29.0], "elements": "O O Si O O O O O O O Si O O O Si Si O O Si Si O O Si Si O O Si O Si Si O Si Si Si Si Si O Si Si O Si O Si O O O O O Si O O O O O O Si O O O O O O O Si O O Si O O O O O O Hf Hf Hf O O O Hf O O O O O Hf O O O Hf Hf Hf O O O Hf O O O O O Hf O O O O O O O Hf O O O O Hf O Hf O O Hf Hf O O O Hf O O O O O Hf O Hf Hf Hf Hf O Hf O O O Hf O Hf O O O O O Sc Sc Sc O Sc O O O Sm Sm O Sc O O Sc", "tags": "10100010110100101111011010000011100011111111101011110000100000100001011122112221211122111112122221211212212122121111121221112222222111121112222111111111111111111111", "positions_angstrom": [[8.324, 8.728, 10.159], [10.096, 2.97, 6.21], [1.504, 9.675, 11.39], [10.276, 7.886, 8.333], [8.275, 9.634, 7.69], [0.673, 5.413, 7.452], [8.376, 4.772, 10.542], [6.567, 9.819, 5.545], [1.267, 6.338, 9.884], [1.368, 0.608, 12.115], [7.968, 6.648, 6.559], [4.784, 4.172, 13.635], [10.433, 0.871, 7.754], [6.603, 4.826, 8.551], [7.226, 8.268, 11.347], [10.237, 1.318, 6.2], [3.439, 0.967, 13.74], [8.672, 1.513, 13.195], [7.677, 1.409, 11.878], [2.387, 5.638, 10.831], [8.426, 7.992, 5.703], [3.438, 2.056, 11.293], [6.019, 3.758, 12.673], [3.906, 7.888, 8.109], [3.606, 6.656, 11.221], [9.047, 0.356, 5.575], [1.273, 0.52, 8.585], [5.052, 3.951, 6.729], [8.095, 9.594, 6.077], [8.754, 8.41, 8.642], [5.901, 4.477, 11.206], [4.175, 8.196, 11.072], [3.132, 2.697, 9.837], [2.573, 0.771, 6.046], [4.541, 2.48, 7.18], [5.128, 10.182, 6.21], [3.042, 9.213, 11.614], [2.556, 1.622, 12.594], [0.748, 8.316, 13.867], [8.011, 7.956, 12.781], [6.873, 5.267, 10.153], [5.606, 8.582, 11.712], [0.689, 3.968, 12.563], [2.888, 4.292, 10.059], [1.625, 5.268, 12.225], [2.347, 10.496, 7.481], [6.292, 2.176, 12.3], [4.578, 6.407, 7.96], [9.236, 3.456, 10.186], [0.027, 3.469, 11.169], [6.826, 6.798, 10.611], [8.371, 2.108, 10.558], [7.896, 7.128, 8.128], [5.435, 1.147, 6.892], [3.135, 2.264, 6.384], [9.962, 4.317, 7.172], [7.496, 10.299, 11.91], [4.354, 2.448, 8.787], [2.32, 7.533, 7.87], [6.473, 6.124, 6.202], [8.878, 5.3, 6.449], [1.109, 0.936, 5.365], [4.241, 8.54, 9.509], [0.96, 6.769, 8.345], [9.624, 3.639, 8.619], [4.681, 8.892, 7.095], [5.628, 5.337, 7.352], [1.827, 1.923, 9.225], [3.78, 10.468, 5.286], [0.609, 8.587, 12.228], [1.722, 2.886, 13.184], [1.109, 9.932, 9.809], [5.798, 5.658, 21.703], [7.053, 2.156, 23.285], [8.303, 3.576, 17.775], [5.541, 2.152, 19.626], [8.522, 5.66, 21.89], [5.799, 2.157, 21.703], [5.761, 0.408, 23.66], [3.727, 7.375, 18.197], [5.76, 7.413, 23.659], [9.807, 0.362, 20.114], [2.04, 0.154, 16.482], [2.82, 4.746, 16.321], [0.506, 3.909, 23.651], [9.638, 7.409, 22.178], [7.313, 7.512, 19.631], [10.134, 7.424, 19.935], [7.112, 2.546, 16.51], [3.356, 0.218, 18.081], [6.797, 0.458, 16.654], [7.055, 9.155, 23.285], [10.444, 6.061, 17.693], [3.274, 2.159, 21.899], [5.802, 9.154, 21.701], [9.636, 3.909, 22.177], [0.507, 0.408, 23.652], [6.954, 3.572, 19.36], [8.523, 9.158, 21.891], [4.534, 4.002, 20.071], [10.055, 9.138, 17.807], [4.386, 7.411, 22.189], [1.566, 3.645, 18.94], [8.203, 7.407, 23.708], [2.948, 3.909, 23.711], [4.801, 7.36, 19.988], [5.76, 3.911, 23.66], [2.295, 8.762, 18.653], [8.201, 3.909, 23.703], [1.798, 9.158, 23.285], [9.785, 3.97, 20.014], [0.506, 7.408, 23.652], [7.851, 5.562, 18.237], [9.73, 2.157, 17.892], [6.254, 5.631, 19.57], [1.681, 0.679, 19.209], [0.296, 2.121, 19.541], [0.549, 5.653, 21.695], [7.402, 4.131, 13.535], [1.8, 5.656, 23.284], [7.055, 5.659, 23.284], [4.759, 0.384, 16.422], [4.554, 0.347, 20.09], [8.687, 0.692, 15.678], [9.636, 0.41, 22.179], [3.271, 9.161, 21.899], [2.947, 0.409, 23.714], [3.272, 5.66, 21.897], [0.546, 2.157, 21.697], [8.202, 0.407, 23.706], [4.387, 0.41, 22.19], [6.713, 0.699, 18.754], [8.721, 7.432, 17.974], [0.582, 9.328, 19.55], [6.154, 9.208, 19.52], [4.388, 3.911, 22.188], [2.483, 5.968, 19.011], [3.361, 4.18, 18.232], [4.97, 5.562, 18.0], [0.548, 9.154, 21.697], [8.519, 2.158, 21.891], [1.8, 2.158, 23.283], [2.946, 7.409, 23.712], [0.583, 5.533, 19.507], [4.722, 9.152, 18.187], [2.235, 8.58, 14.4], [10.224, 9.428, 14.558], [0.164, 6.866, 14.358], [4.033, 2.234, 18.223], [3.41, 10.082, 15.027], [6.304, 7.935, 15.913], [10.449, 10.41, 16.314], [4.273, 7.434, 16.219], [4.48, 5.514, 15.066], [9.134, 4.259, 16.035], [6.657, 9.658, 14.983], [7.217, 9.003, 17.603], [0.622, 5.227, 15.739], [8.336, 6.155, 14.062], [6.19, 6.348, 14.723], [8.31, 9.951, 13.81], [10.148, 4.275, 13.768], [8.287, 7.234, 16.032], [8.466, 2.846, 14.711]]}, "structure_after_r2SCAN": {"cell_angstrom": [10.5, 10.5, 29.0], "elements": "O O Si O O O O O O O Si O O O Si Si O O Si Si O O Si Si O O Si O Si Si O Si Si Si Si Si O Si Si O Si O Si O O O O O Si O O O O O O Si O O O O O O O Si O O Si O O O O O O Hf Hf Hf O O O Hf O O O O O Hf O O O Hf Hf Hf O O O Hf O O O O O Hf O O O O O O O Hf O O O O Hf O Hf O O Hf Hf O O O Hf O O O O O Hf O Hf Hf Hf Hf O Hf O O O Hf O Hf O O O O O Sc Sc Sc O Sc O O O Sm Sm O Sc O O Sc", "tags": "10100010110100101111011010000011100011111111101011110000100000100001011122112221211122111112122221211212212122121111121221112222222111121112222111111111111111111111", "positions_angstrom": [[8.333, 8.734, 10.138], [10.096, 2.97, 6.21], [1.453, 9.664, 11.318], [10.276, 7.886, 8.333], [8.275, 9.634, 7.69], [0.673, 5.413, 7.452], [8.344, 4.732, 10.58], [6.567, 9.819, 5.545], [1.226, 6.348, 9.893], [1.304, 0.594, 12.042], [7.968, 6.648, 6.559], [4.574, 4.117, 13.392], [10.433, 0.871, 7.754], [6.603, 4.826, 8.551], [7.163, 8.382, 11.294], [10.237, 1.318, 6.2], [3.427, 0.89, 13.597], [8.492, 1.492, 12.923], [7.472, 1.369, 11.639], [2.339, 5.602, 10.796], [8.426, 7.992, 5.703], [3.336, 2.152, 11.279], [5.842, 3.682, 12.493], [3.906, 7.888, 8.109], [3.52, 6.631, 11.276], [9.047, 0.356, 5.575], [1.273, 0.52, 8.585], [5.052, 3.951, 6.729], [8.095, 9.594, 6.077], [8.754, 8.41, 8.642], [5.812, 4.509, 11.09], [4.11, 8.161, 11.078], [3.103, 2.723, 9.789], [2.573, 0.771, 6.046], [4.541, 2.48, 7.18], [5.128, 10.182, 6.21], [2.983, 9.203, 11.574], [2.488, 1.6, 12.547], [0.642, 8.301, 13.695], [7.993, 8.087, 12.694], [6.865, 5.297, 10.13], [5.523, 8.502, 11.749], [0.598, 3.826, 12.43], [2.866, 4.326, 9.946], [1.57, 5.114, 12.151], [2.347, 10.496, 7.481], [6.083, 2.12, 12.042], [4.578, 6.407, 7.96], [9.145, 3.395, 10.127], [-0.028, 3.272, 11.058], [6.852, 6.818, 10.631], [8.199, 2.08, 10.349], [7.896, 7.128, 8.128], [5.435, 1.147, 6.892], [3.135, 2.264, 6.384], [9.962, 4.317, 7.172], [7.284, 10.261, 11.671], [4.354, 2.448, 8.787], [2.32, 7.533, 7.87], [6.473, 6.124, 6.202], [8.878, 5.3, 6.449], [1.109, 0.936, 5.365], [4.24, 8.503, 9.522], [0.96, 6.769, 8.345], [9.624, 3.639, 8.619], [4.681, 8.892, 7.095], [5.628, 5.337, 7.352], [1.815, 1.93, 9.195], [3.78, 10.468, 5.286], [0.5, 8.588, 12.07], [1.578, 2.792, 13.212], [1.088, 9.908, 9.751], [5.796, 5.712, 21.3], [7.05, 2.21, 22.881], [8.359, 3.592, 17.547], [5.528, 2.205, 19.225], [8.519, 5.714, 21.487], [5.796, 2.21, 21.299], [5.758, 0.461, 23.256], [3.702, 7.431, 17.824], [5.757, 7.466, 23.256], [9.806, 0.428, 19.722], [2.027, 0.13, 16.16], [2.876, 4.866, 15.965], [0.503, 3.962, 23.248], [9.635, 7.462, 21.774], [7.298, 7.556, 19.262], [10.123, 7.468, 19.572], [7.1, 2.555, 16.336], [3.358, 0.264, 17.726], [6.758, 0.477, 16.355], [7.052, 9.208, 22.881], [10.43, 6.161, 17.332], [3.271, 2.213, 21.496], [5.799, 9.207, 21.298], [9.633, 3.962, 21.773], [0.504, 0.461, 23.249], [6.939, 3.628, 19.06], [8.52, 9.211, 21.488], [4.51, 4.062, 19.674], [10.006, 9.197, 17.462], [4.383, 7.465, 21.786], [1.535, 3.714, 18.454], [8.2, 7.46, 23.304], [2.945, 3.962, 23.308], [4.778, 7.403, 19.622], [5.757, 3.964, 23.256], [2.264, 8.788, 18.292], [8.198, 3.962, 23.3], [1.795, 9.211, 22.881], [9.758, 3.981, 19.561], [0.503, 7.462, 23.249], [7.879, 5.582, 17.933], [9.816, 2.088, 17.454], [6.245, 5.686, 19.187], [1.694, 0.71, 18.87], [0.34, 2.151, 19.136], [0.546, 5.706, 21.292], [7.19, 3.989, 13.406], [1.797, 5.71, 22.88], [7.052, 5.712, 22.881], [4.738, 0.399, 16.125], [4.527, 0.421, 19.708], [8.625, 0.746, 15.363], [9.634, 0.463, 21.775], [3.268, 9.214, 21.496], [2.944, 0.463, 23.311], [3.269, 5.714, 21.494], [0.543, 2.21, 21.294], [8.2, 0.461, 23.303], [4.384, 0.463, 21.787], [6.73, 0.722, 18.462], [8.687, 7.478, 17.606], [0.565, 9.365, 19.168], [6.142, 9.245, 19.155], [4.385, 3.964, 21.784], [2.475, 6.012, 18.657], [3.377, 4.246, 17.849], [4.976, 5.668, 17.613], [0.545, 9.207, 21.294], [8.516, 2.211, 21.487], [1.797, 2.212, 22.88], [2.943, 7.462, 23.309], [0.58, 5.589, 19.106], [4.693, 9.188, 17.861], [2.157, 8.437, 14.19], [10.202, 9.46, 14.401], [0.026, 6.848, 14.08], [4.014, 2.295, 17.84], [3.405, 9.909, 14.784], [6.269, 7.966, 15.534], [10.42, 10.588, 16.088], [4.21, 7.617, 15.832], [4.292, 5.669, 14.584], [9.074, 4.247, 15.795], [6.615, 9.718, 14.679], [7.177, 9.049, 17.247], [0.618, 5.18, 15.409], [8.242, 6.077, 13.702], [6.05, 6.393, 14.332], [8.305, 9.989, 13.592], [9.967, 4.194, 13.514], [8.177, 7.208, 15.715], [8.37, 2.802, 14.507]]}, "notes_on_the_results": {"known_limit": "Where our DFT code holds a lanthanide's 4f shell in the core, it uses pslibrary's PAW files with an added f projector. That projector was set by agreement with VASP, so a repeat in VASP isn't wholly independent. "}, "run_times": ["melt and quench of 2 cells with the learned potential PET-MAD, 64 runs (164 atoms): 2,531 to 5,647 s each on 4 vCPUs (AMD EPYC, Intel Xeon).", "r²SCAN relaxation in our DFT code, 128 runs (164 atoms): 131 to 772 s each on 16 vCPUs (AMD EPYC, Intel Xeon).", "HSE06 single point in our DFT code, 4 runs (164 atoms): 539 to 1,003 s each on 16 vCPUs (AMD EPYC, Intel Xeon)."]}